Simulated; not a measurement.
{"material": "amorphous SiO₂/largely crystalline HfO₂ with an oxide layer of 75% Sn and 25% Al", "family": "dipole layers between amorphous silica and largely crystalline hafnia", "design": {"dopant": "Sn", "codopant": "Al", "share": 25}, "added_cations_1e14_per_cm2": {"Al": 1.81, "Sn": 5.44}, "method": "Learned potentials made this structure. NEP89 quenched the two films, and PET-MAD relaxed them, and then, with every mass set to 25 u, melted the middle of the stack at 5000 K, held it at 3200 K for 4.5 ps, cooled it to 1400 K in 9 ps and then to 100 K, and relaxed it. r²SCAN at 500 eV (PAW, Γ point, dipole correction) then relaxed it for up to 12 steps, towards 0.12 eV/Å. Atoms tagged 0 stayed where the potentials put them, and those tagged 2 moved as one body. The undoped stacks' and crystalline oxides' values were calculated beforehand in the DFT code, with the same PAW files. A threshold shift is the vacuum step of a blank, which is the same stack with a layer of HfO₂, less this stack's.", "check_against_measurements": "This method missed its check: for six elements, differences between mean shifts were 0.32 V off, where 0.25 was allowed and predicting no change gives 0.44. That supports a large change's direction, and not its size. The other quantities are unchecked. Measured with Al alone, in other stacks: +40 mV for each 10¹⁴/cm² (Suarez-Segovia et al., IEEE Electron Device Letters), and +0.12 V for 0.56 nm of its oxide (Zheng et al., IEEE Transactions on Electron Devices, 2022). No measured shift was compared for Sn.", "limits": "There is no silicon channel, gate metal or fixed charge, and the layer was put at the interface by hand. The potentials have no explicit long-range electrostatics. PET-MAD's energies favour large dipoles more than r²SCAN's do, so it probably exaggerates differences between layers. The slab's free faces can set its gap. The melt's height is fixed by an assumed volume for each oxide, which the added thickness mostly repeats.", "note": "This is one small glass. Its step scatters from glass to glass by 0.6 to 1.2 V, depending on the layer, so only the mean of many is a prediction. A state's shares are as the DFT code divides it among the atoms, and another division would give other shares.", "zero_of_the_shifts": "The blank only adds HfO₂ to HfO₂, which should shift nothing, yet its vacuum step lies 0.26 ± 0.05 V from that of the stack with no layer, for an unknown cause. So the zero of these shifts is unsure by about that much, and those from the blank were mostly more negative than the measured ones.", "threshold_shift_of_all_cells_V": {"mean": 0.015, "standard_error": 0.067, "cells": 117, "mean_from_the_stack_with_no_layer": 0.282}, "r2SCAN": {"vacuum_step_hafnia_less_silica_eV": -1.564, "slab_gap_eV": 2.855, "highest_filled_state_shares": {"O": 0.96, "Si": 0.04, "Hf": 0.0, "Sn": 0.0, "Al": 0.0}, "lowest_empty_state_shares": {"O": 0.55, "Si": 0.03, "Hf": 0.03, "Sn": 0.37, "Al": 0.01}, "threshold_shift_V": -0.265, "largest_force_left_eV_per_angstrom": 0.118, "dopants": {"Al": {"effective_coordination_number": 3.88, "oxygen_bond_angstrom": 1.772, "share_of_its_oxygens_on_Si": 0.5, "share_of_its_oxygens_on_Hf": 0.38}, "Sn": {"effective_coordination_number": 4.37, "oxygen_bond_angstrom": 2.044, "share_of_its_oxygens_on_Si": 0.48, "share_of_its_oxygens_on_Hf": 0.43}}, "Si_O_Si_bridges": 38, "oxygens_on_one_Si": 20, "O_O_bonds": 1}, "structure_from_the_learned_potentials": {"cell_angstrom": [10.5, 10.5, 29.0], "elements": "O O Si O O Si O O O O Si Si O Si O O Si Si Si O Si O O O Si Si O O O O Si Si O O O O Si O O O O O Si O Si Si O Si O O O O Si O O O O O O O O Si O Si Si Si O O Si O O O O O Hf O O O O O O Hf Hf Hf Hf O Hf Hf O O O O O O O Hf O Hf O O O O O O Hf O Hf Hf O O Hf O Hf O O O O O Hf Hf Hf O O Hf O O O Hf O O O Hf Hf O O Hf O O O O Hf Hf O O O Sn O O O O O Sn O O O O O O O O Sn Al Al Sn Sn O Sn", "tags": "10011100110111100111001010010100011010000001010000110001011001111111010121122121211112211111222221211221122211222122111111112222111221221211222211111111111111111111111", "positions_angstrom": [[1.135, 5.476, 11.501], [4.109, 6.675, 7.35], [1.584, 4.051, 7.874], [8.773, 9.884, 12.427], [4.376, 7.775, 14.975], [2.358, 5.536, 10.412], [2.352, 7.379, 5.597], [8.678, 5.124, 7.491], [4.709, 2.061, 10.067], [8.786, 3.325, 9.575], [1.629, 8.667, 6.318], [5.75, 6.791, 14.841], [0.311, 7.847, 12.136], [1.031, 0.366, 10.706], [7.659, 1.276, 10.917], [1.655, 8.47, 7.944], [7.398, 9.168, 8.407], [10.39, 6.536, 11.303], [7.653, 10.203, 11.32], [9.266, 4.239, 18.188], [3.836, 0.393, 6.175], [2.869, 3.189, 7.406], [10.403, 7.015, 9.719], [0.127, 3.354, 7.709], [1.169, 8.01, 9.398], [7.943, 5.652, 6.127], [7.91, 9.407, 5.307], [10.268, 1.354, 10.568], [6.96, 10.434, 7.486], [1.232, 10.482, 12.309], [5.672, 6.67, 7.77], [6.789, 10.482, 5.866], [5.194, 10.15, 5.625], [2.235, 1.101, 9.893], [4.233, 0.526, 12.872], [5.534, 3.272, 6.532], [1.159, 2.82, 15.353], [0.074, 8.82, 5.83], [6.182, 8.06, 8.466], [6.534, 6.389, 6.439], [7.602, 4.289, 5.254], [2.514, 9.981, 5.923], [3.943, 3.288, 6.176], [4.284, 10.108, 10.258], [9.007, 8.393, 6.032], [4.643, 9.794, 11.809], [3.984, 0.674, 7.781], [2.973, 6.073, 6.344], [8.116, 2.613, 7.157], [3.692, 1.853, 5.422], [2.31, 6.382, 13.814], [1.866, 4.379, 9.411], [9.042, 3.619, 8.005], [3.614, 4.779, 5.522], [7.008, 1.477, 5.221], [0.789, 9.441, 10.032], [8.846, 6.849, 5.48], [2.425, 7.099, 9.926], [6.367, 4.403, 11.217], [8.65, 8.45, 7.631], [5.913, 5.393, 8.738], [3.768, 0.882, 9.382], [9.009, 3.093, 12.179], [8.95, 2.261, 10.803], [3.878, 2.878, 17.053], [5.299, 4.597, 10.05], [8.947, 6.038, 11.783], [4.996, 3.197, 9.216], [7.038, 2.917, 5.991], [7.868, 9.45, 9.902], [1.665, 5.462, 7.096], [5.036, 2.736, 15.855], [0.575, 6.102, 23.772], [9.688, 6.105, 16.486], [2.939, 4.558, 19.652], [8.215, 7.844, 21.764], [5.495, 0.848, 21.959], [3.685, 2.675, 20.186], [8.26, 2.592, 23.718], [7.214, 7.405, 17.685], [0.57, 2.603, 23.778], [8.655, 7.838, 16.188], [3.013, 8.021, 19.569], [0.077, 5.943, 18.331], [5.597, 6.143, 18.143], [0.568, 9.605, 23.779], [6.968, 4.343, 23.345], [8.039, 7.865, 19.566], [9.18, 0.758, 18.062], [7.672, 2.0, 15.946], [7.07, 7.683, 14.984], [9.436, 6.145, 20.004], [8.216, 4.341, 21.76], [8.26, 9.589, 23.724], [5.495, 4.348, 21.955], [1.717, 7.854, 23.35], [0.245, 0.85, 21.961], [3.134, 0.808, 19.603], [2.965, 7.86, 21.763], [9.421, 2.528, 20.126], [6.934, 9.546, 19.483], [8.215, 0.84, 21.765], [5.495, 7.851, 21.957], [1.254, 1.175, 18.909], [7.852, 0.748, 19.739], [0.243, 7.853, 21.963], [4.38, 2.599, 22.244], [6.966, 7.844, 23.348], [1.572, 1.864, 14.15], [6.851, 6.074, 19.787], [1.715, 0.853, 23.353], [8.265, 6.088, 23.718], [9.631, 2.598, 22.247], [9.183, 9.832, 15.574], [5.819, 2.596, 23.772], [3.011, 9.605, 23.723], [4.061, 4.276, 17.946], [6.863, 2.445, 19.675], [7.832, 4.205, 19.623], [10.282, 9.136, 13.453], [10.435, 2.61, 18.397], [3.682, 10.357, 15.561], [4.168, 7.609, 17.817], [0.348, 9.782, 18.782], [2.966, 4.351, 21.759], [3.016, 6.103, 23.714], [3.013, 2.606, 23.721], [9.633, 6.097, 22.246], [3.951, 1.512, 17.896], [1.676, 6.809, 16.624], [4.229, 6.132, 19.998], [9.629, 9.6, 22.25], [6.964, 0.843, 23.35], [4.196, 9.658, 20.095], [5.822, 6.097, 23.769], [4.383, 6.1, 22.241], [9.719, 8.103, 18.138], [0.245, 4.348, 21.961], [2.133, 9.208, 17.884], [1.737, 6.42, 19.445], [1.72, 4.351, 23.348], [4.378, 9.6, 22.248], [5.818, 9.596, 23.776], [2.966, 0.857, 21.766], [2.43, 3.038, 16.335], [7.82, 4.618, 12.467], [6.245, 9.711, 11.961], [0.005, 2.039, 16.296], [5.346, 6.251, 13.37], [3.817, 8.523, 12.321], [1.546, 9.168, 14.695], [2.941, 8.396, 16.261], [7.566, 4.661, 14.386], [6.737, 4.398, 17.849], [0.509, 4.187, 14.857], [3.927, 5.206, 10.753], [5.648, 5.672, 16.031], [1.242, 4.106, 18.648], [9.835, 7.467, 14.474], [9.374, 9.634, 20.179], [2.545, 0.199, 13.881], [9.028, 0.956, 16.249], [3.771, 7.1, 13.318], [0.77, 6.121, 14.987], [6.792, 3.806, 15.966], [1.591, 9.428, 20.209], [5.589, 0.56, 15.069]]}, "structure_after_r2SCAN": {"cell_angstrom": [10.5, 10.5, 29.0], "elements": "O O Si O O Si O O O O Si Si O Si O O Si Si Si O Si O O O Si Si O O O O Si Si O O O O Si O O O O O Si O Si Si O Si O O O O Si O O O O O O O O Si O Si Si Si O O Si O O O O O Hf O O O O O O Hf Hf Hf Hf O Hf Hf O O O O O O O Hf O Hf O O O O O O Hf O Hf Hf O O Hf O Hf O O O O O Hf Hf Hf O O Hf O O O Hf O O O Hf Hf O O Hf O O O O Hf Hf O O O Sn O O O O O Sn O O O O O O O O Sn Al Al Sn Sn O Sn", "tags": "10011100110111100111001010010100011010000001010000110001011001111111010121122121211112211111222221211221122211222122111111112222111221221211222211111111111111111111111", "positions_angstrom": [[1.147, 5.544, 11.502], [4.109, 6.675, 7.35], [1.584, 4.051, 7.874], [8.983, 9.941, 12.362], [4.703, 7.985, 14.904], [2.38, 5.58, 10.417], [2.352, 7.379, 5.597], [8.678, 5.124, 7.491], [4.929, 2.033, 10.024], [8.808, 3.388, 9.579], [1.629, 8.667, 6.318], [6.137, 7.091, 14.819], [0.528, 7.967, 12.135], [1.181, 0.534, 10.71], [7.818, 1.335, 10.962], [1.655, 8.47, 7.944], [7.398, 9.168, 8.407], [10.471, 6.681, 11.332], [7.813, 10.254, 11.302], [9.719, 4.622, 18.156], [3.836, 0.393, 6.175], [2.869, 3.189, 7.406], [10.441, 7.187, 9.764], [0.127, 3.354, 7.709], [1.247, 8.117, 9.439], [7.943, 5.652, 6.127], [7.91, 9.407, 5.307], [10.416, 1.524, 10.602], [6.96, 10.434, 7.486], [1.414, 10.691, 12.324], [5.672, 6.67, 7.77], [6.789, 10.482, 5.866], [5.194, 10.15, 5.625], [2.408, 1.242, 9.93], [4.427, 0.672, 12.75], [5.534, 3.272, 6.532], [1.521, 3.124, 15.291], [0.074, 8.82, 5.83], [6.182, 8.06, 8.466], [6.534, 6.389, 6.439], [7.602, 4.289, 5.254], [2.514, 9.981, 5.923], [3.943, 3.288, 6.176], [4.449, 10.132, 10.211], [9.007, 8.393, 6.032], [4.832, 9.886, 11.767], [3.984, 0.674, 7.781], [2.973, 6.073, 6.344], [8.116, 2.613, 7.157], [3.692, 1.853, 5.422], [2.649, 6.485, 13.753], [1.876, 4.43, 9.408], [9.042, 3.619, 8.005], [3.614, 4.779, 5.522], [7.008, 1.477, 5.221], [0.968, 9.591, 10.05], [8.846, 6.849, 5.48], [2.472, 7.149, 9.946], [6.397, 4.465, 11.251], [8.65, 8.45, 7.631], [5.913, 5.393, 8.738], [3.902, 0.913, 9.376], [9.067, 3.276, 12.167], [9.052, 2.379, 10.831], [4.219, 3.257, 17.005], [5.33, 4.632, 10.071], [9.0, 6.27, 11.824], [5.062, 3.232, 9.232], [7.038, 2.917, 5.991], [7.92, 9.503, 9.876], [1.665, 5.462, 7.096], [5.365, 3.115, 15.8], [1.069, 6.528, 23.748], [10.078, 6.463, 16.504], [3.402, 4.966, 19.625], [8.709, 8.269, 21.74], [5.989, 1.274, 21.935], [4.158, 3.086, 20.158], [8.753, 3.017, 23.694], [7.62, 7.833, 17.686], [1.064, 3.028, 23.753], [9.036, 8.19, 16.184], [3.481, 8.439, 19.533], [0.551, 6.326, 18.311], [6.056, 6.546, 18.143], [1.062, 10.03, 23.755], [7.461, 4.768, 23.321], [8.512, 8.281, 19.555], [9.632, 1.128, 18.041], [7.991, 2.287, 16.032], [7.429, 8.015, 14.976], [9.923, 6.551, 19.988], [8.709, 4.766, 21.736], [8.753, 10.014, 23.7], [5.988, 4.773, 21.931], [2.211, 8.279, 23.326], [0.738, 1.276, 21.937], [3.572, 1.22, 19.596], [3.459, 8.285, 21.739], [9.916, 2.919, 20.089], [7.422, 9.962, 19.483], [8.709, 1.265, 21.741], [5.988, 8.277, 21.933], [1.708, 1.567, 18.846], [8.338, 1.167, 19.728], [0.736, 8.278, 21.939], [4.873, 3.024, 22.22], [7.46, 8.269, 23.324], [2.009, 2.171, 14.113], [7.337, 6.488, 19.782], [2.209, 1.278, 23.329], [8.758, 6.513, 23.694], [10.124, 3.023, 22.223], [9.532, 10.163, 15.546], [6.312, 3.022, 23.748], [3.504, 10.03, 23.699], [4.434, 4.643, 17.888], [7.35, 2.861, 19.693], [8.315, 4.618, 19.617], [10.548, 9.341, 13.382], [10.892, 2.998, 18.336], [4.051, 10.619, 15.49], [4.602, 7.991, 17.763], [0.805, 10.18, 18.745], [3.46, 4.776, 21.735], [3.51, 6.528, 23.69], [3.507, 3.032, 23.697], [10.126, 6.522, 22.222], [4.321, 1.889, 17.841], [2.083, 7.071, 16.575], [4.712, 6.538, 19.96], [10.122, 10.025, 22.226], [7.458, 1.268, 23.326], [4.667, 10.077, 20.054], [6.316, 6.522, 23.745], [4.876, 6.525, 22.217], [10.144, 8.5, 18.107], [0.738, 4.773, 21.937], [2.523, 9.507, 17.826], [2.22, 6.832, 19.409], [2.214, 4.776, 23.324], [4.872, 10.026, 22.224], [6.311, 10.022, 23.752], [3.459, 1.282, 21.742], [2.748, 3.403, 16.322], [7.88, 4.82, 12.441], [6.424, 9.779, 11.981], [0.381, 2.341, 16.232], [5.758, 6.474, 13.358], [4.019, 8.619, 12.289], [1.872, 9.385, 14.672], [3.327, 8.671, 16.218], [7.88, 4.838, 14.373], [7.159, 4.781, 17.876], [0.824, 4.47, 14.81], [3.949, 5.228, 10.76], [6.066, 6.011, 16.044], [1.68, 4.494, 18.687], [10.166, 7.725, 14.479], [9.864, 10.042, 20.163], [2.815, 0.425, 13.854], [9.4, 1.285, 16.242], [4.11, 7.225, 13.299], [1.116, 6.397, 14.956], [7.147, 4.111, 16.019], [2.086, 9.874, 20.165], [5.894, 0.937, 14.972]]}, "run_times": ["melt and quench of 2 cells with the learned potential PET-MAD, 64 runs (167 atoms): 3,048 to 6,376 s each on 4 vCPUs (AMD EPYC, Intel Xeon).", "r²SCAN relaxation, 128 runs (167 atoms): 121 to 1,069 s each on 16 vCPUs (AMD EPYC, Intel Xeon).", "HSE06 single point, 2 runs (167 atoms): 649 to 962 s each on 16 vCPUs (Intel Xeon)."]}